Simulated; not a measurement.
{"formula": "Tl2Cr3S6", "space_group": "C2/m", "property": "orbital make-up of the electronic states", "method": {"name": "r²SCAN, with Löwdin's projections of the states", "program": "our DFT code", "known_error": "In our tests on 61 crystals, our DFT code and VASP agreed within 0.05 eV on a centre and 1 point on a share nine times in ten, but another choice of orbitals often changes a share by 10 to 60% of itself, and typically moves a centre by 0.1 eV, or by 0.3 for an early metal's d and 0.7 for a metal's p."}, "notes": ["Our DFT code projects the states on free atoms' orbitals, made orthogonal by Löwdin's method, and our own script averages over energy, so counts and shares are approximate.", "A shell's centre is the mean energy of the middle 80% of its filled states, over all its element's atoms, and its marks are the means around their 10% and 90% points. Its count includes its share of the bonds, so a formally empty shell has one too.", "Energies are from the Fermi level, and states are counted down to −17 eV. A shell may have gaps between its marks, so its centre is a mean and needn't be a level. Weight in a distant band can pull a mark far out, and the centre too.", "Densities of states are of both spins, and are converged to about 5%, except beside narrow peaks and in dips. Those at the Fermi level are averaged over about 0.1 eV, so beside a steep edge they take in its tail.", "The rest of the states lies in shells that aren't named, such as most elements' outer s, or in no orbital, as between the atoms. Most metals' empty p shells aren't projected on, so their neighbours' counts and shares take in part of that weight.", "These states are calculated without spin–orbit coupling, which would split Tl 6p.", "The remaining notes are on the crystal's structure and ground state.", "Without a U, r²SCAN can turn an insulating sulfide or selenide with moments into a metal, as r²SCAN did GaV₄S₈ in our tests, though most such metals had no gap in HSE06 either.", "r²SCAN can give a metal moments that are too large, or that the real one lacks, and can choose the wrong order."], "values": {"filled_shells": {"Tl 6s": {"electrons_per_atom": 1.8, "centre_eV": -4.65, "lower_mark_eV": -6.7, "upper_mark_eV": -1.3}, "Tl 6p": {"electrons_per_atom": 1.0, "centre_eV": null, "lower_mark_eV": null, "upper_mark_eV": -1.4}, "Cr 3d": {"electrons_per_atom": 4.7, "centre_eV": -2.12, "lower_mark_eV": -5.3, "upper_mark_eV": -0.7}, "S 3p": {"electrons_per_atom": 4.6, "centre_eV": -2.83, "lower_mark_eV": -5.0, "upper_mark_eV": -0.8}}, "states_at_the_fermi_level_per_eV_per_atom": 0.15, "mean_states_per_eV_per_atom_in_ranges_from_the_fermi_level": {"−1.5 to 0 eV": 0.75, "−0.3 to 0 eV": 0.37, "0 to 0.3 eV": 0.18, "0 to 1.5 eV": 0.065}, "shares_at_the_fermi_level_percent": {"S 3p": 60, "Cr 3d": 25, "Tl 6s": 10, "Tl 6p": 1, "the rest": 3}, "states_at_the_fermi_level_per_eV_per_atom_of_its_element": {"Tl 6s": 0.082, "Tl 6p": 0.01, "Cr 3d": 0.13, "S 3p": 0.16}}, "structure": {"cell": {"a": 6.131, "b": 10.646, "c": 7.482, "beta": 106.28}, "sites": [["Tl", "4g", 0, 0.1651, 0], ["Cr", "2c", 0, 0, 0.5], ["Cr", "4h", 0, 0.3299, 0.5], ["S", "4i", 0.2731, 0, 0.3237], ["S", "8j", 0.2277, 0.1667, 0.6787]], "relaxed_in": "r²SCAN", "starting_structure": "a calculated one from the Alexandria database"}, "ground_state": {"method": "r²SCAN", "program": "our DFT code", "energy_above_hull_meV_per_atom": 14, "magnetic_order": "ferromagnetic"}, "notes_on_the_results": {"notes": ["Part of Tl 6p lies far down, among the s bands, which pull its lower mark down to −12.9 eV, and can pull its centre too, which comes out at −5.63 eV, so neither is given as a value.", "Within 1.5 eV of the Fermi level the density of states, per eV and atom and averaged over about 0.1 eV, is highest (1.21) at −1.20 eV. Unaveraged, it is under 0.002, as in a gap or a very light band, from about +0.63 to +1.33 eV."]}, "run_times": {"this_property": ["Our DFT code, r²SCAN single point with density of states (11 atoms, 245 k-points, 1,521-point k-mesh for the density of states, spin-polarised): 60 s on 16 vCPUs (AMD EPYC)."]}}